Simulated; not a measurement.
{"defect": "a vacancy of O", "passivant": "H and OH", "place": "5.6 Å into the amorphous SiO₂ from interface 1, Si(001) under SiO₂", "stack": "SiO₂ on Si(001) (model 3)", "series": ["the passivants of one O vacancy (at O153, a vacancy of O) in a stack of SiO₂ on Si(001) (model 3), by the passivant", "H and OH at the O vacancy of amorphous SiO₂ in a stack of SiO₂ on Si(001) (model 3), by its depth at interface 1, Si(001) under SiO₂"], "model": "The clean cell has 208 atoms and is 10.9 × 10.9 Å in the plane. It repeats 18 Å of Si and 12 Å of amorphous SiO₂, with no vacuum. In the plane the Si has r²SCAN's lattice constant (a = 5.444 Å). The film is one small, fully bonded network of about 2.2 g/cm³, which stands in for the glass. The channel's atoms with one, two and three bonds to O number 2, 5 and 2 at interface 1, and 2, 5 and 0 at interface 2. The cell is one of 48 networks that were annealed by switching bonds under a model of springs, with six H atoms on chosen sorts of site. The learned potential PET-MAD relaxed the lowest, and r²SCAN chose among eight for a low energy, a clean gap, a small field in the channel and a usual density. The cell was aged until 47 anneals and pushes with PET-MAD proposed nothing that r²SCAN put 0.01 eV lower. r²SCAN then relaxed its atoms and its period. A real interface has many local structures, and this is only one. The disorder of so small a cell leaves a built-in field of about 0.5 V/nm in the film, in HSE06, which shifts its levels with depth.", "method": "Plane-wave PAW DFT in our DFT code, with waves that fade out about a cutoff of 510 eV and end at 561, the one k-point (¼, ¼, ¼) and 0.01 eV of Gaussian smearing. The meta-GGA r²SCAN and the screened hybrid HSE06 each relaxed all the atoms, at a fixed lattice. The learned potential PET-MAD, which knows no charge, relaxed 48 starts of the bare defect and 60 with the passivant, and proposed their forms. Rough neutral single points, and then the relaxed states' orbitals, suggested which charges could be stable with the Fermi level between about -1.6 and 2.7 eV on HSE06's scale below. No charge past ±4 was tried, nor past ±2 in a cell that differs from the clean one only by an O atom or an added H. r²SCAN relaxed the likeliest forms, and any that were built by rule, with the charge +2, +1 or 0 when bare and 0 with the passivant. In each charge that the bare defect or the passivated one held, it also relaxed any new form among the lowest two that another learned potential found from those forms and 32 or more distortions. For the bare and the passivated defect that search had two rounds, whose starts and forms are counted together, repeats included. The second had more and other distortions, and handed up to twice as many forms to r²SCAN. In the end, in the model of the images, one Gaussian and its dipole were replaced, unless that gave a lower energy, by three Gaussian charges of either sign, at the defect's centre and 4 Å above and below it, which add up to its own and are fitted to the far atoms' potential. The forms were then ranked again. HSE06 relaxed the lowest of them, and further starts. Each charge's lowest state was then solved again with a free spin and a search for lower electronic states. A charge counts only if it stays at the defect, and its periodic images are removed by this study's own solution of Komsa and Pasquarello's model for layered dielectrics. The single points are only of the charges that HSE06 holds. So small a cell can't show a shallow level. A layer's band edges are calculated apart, in the same functional on a k-mesh, and lined up by the potential at its inner atoms. They are the bulk material's, and lack a thin layer's confinement, though a monolayer's are those of the lone sheet. A crystal's have r²SCAN's shift from spin–orbit coupling, which nothing else has, and a glass's lie in the tails of its bands. No energy has vibrations or temperature.", "known_errors": "Against 10 measured activation energies of H₂'s reaction with dangling bonds and of the H's loss, with zero-point terms, HSE06 was 0.35 eV off on average (16% of their size). That missed our marks, but beat predicting no change between like cases. The others' mean misses were: HISS 0.36 eV (17%), r²SCAN 0.39 eV (18%). At the Si and Ge of a channel, its barriers counted from H₂ in the gas were on average 0.33 eV too low (21%), and its energies to free an H atom 0.48 eV too high (18%). Some of the measured barriers count from H₂ dissolved in the oxide, which could move that first error by 0.1 eV (6%) either way. Those are all in Si, SiGe, SiC or SiO₂, and no other material's, passivant's or step's energy was checked. r²SCAN's anharmonic X–H stretches were on average 2.6% from 12 measured ones, some of them on free surfaces. That failed our check, as it did no better between like cases than predicting no change. Against 10 measured levels of dangling bonds at Si and SiC under SiO₂, HSE06 was 0.58 eV off on average (28% of the gap). That failed our check, as it did no better between like cases than predicting no change. On Si its +1/0 levels were on average 0.31 eV too low (28%), and its 0/−1 levels 0.13 eV too high (12%). Against 46 measured levels of main-group defects in bulk crystals, placed in the middle of such stacks' channels, HSE06 gave a value for 43, and was 0.13 eV off on average (7% of the gap). That missed our marks, but beat predicting no change between like cases. Against 24 measured levels of transition metals placed likewise, HSE06 was 0.18 eV off on average (13% of the gap). That passed our check. Against 9 measured levels in insulators, which are less surely assigned, HSE06 gave a value for 7, and was 0.54 eV off on average (8% of the insulator's calculated gap), mostly too low. That missed our marks, but beat predicting no change between like cases. Against 36 measured valence offsets at insulators, HSE06 was 0.73 eV off on average (36% of their size), mostly too low. That missed our marks, but beat predicting no change between like cases. HSE06's isotropic hyperfine couplings were a median of 22% from 9 measured ones. That missed our marks, but beat predicting no change between like cases. This stack's HSE06 barrier for holes from Si into amorphous SiO₂, as a mean over its interfaces, is 0.69 eV (15%) under the median of 4 laboratories' measurements. This stack's HSE06 barrier for electrons from the valence edge of Si into amorphous SiO₂, as a mean over its interfaces, is 0.55 eV (13%) under the median of 2 laboratories' measurements. A 4×4 k-mesh moved r²SCAN's formation energies of seven defects by up to 0.03 eV (about 1%) in a stack on Si that is 12 Å wide, and a Si vacancy's by 0.18 eV (about 5%) in one of 11 Å. The search for forms had one round unless the method says two, and it can miss a lower one, above all in a glass. After one round, a harder search put some charge over 0.1 eV lower in r²SCAN in 18 of 70 random defects, by 0.55 eV on average (19% of those formation energies) and up to 1.3. After two, a third round did so in 8 of 50 others, by 0.47 eV on average (23% of those formation energies) and up to 1.0. A state with fewer than two unpaired electrons had our DFT code's light search for lower electronic states, and its standard one lowered none of 180 such states. In 139 defects, VASP's r²SCAN levels on the same structures differed by 0.02 eV on average (0.8% of the first layer's HSE06 gap). In 73 cases drawn at random, a wider search from another seed found a passivated form over 0.1 eV lower in r²SCAN for 21, by up to 3.44 eV (74% of its binding energy). In 69 cases, VASP's r²SCAN binding energy on the same structures differed by 0.03 eV on average (0.5%).", "notes": ["In each charge the search preferred forms in which each group stays whole. One with other bonds can be lower.", "Bare: In HSE06 these atoms have left their sites in the clean stack, by up to 1.8 Å: in charge +2, Si118, Si137, O152 and O188; in charge +1, Si137. The energies and levels of such a charge include that rearrangement.", "Bare: The defect may have further levels in its own layer's wider gap, since a charge whose orbital lies in the bands of Si can't be kept on it here.", "Bare: At a level outside the gap of Si, one of the two charges would in time give its carrier to those bands. It stays at the defect here, since this thin cell's gap is wider or its own atoms hold it.", "With the passivant: No other charge was run, as no form had an orbital at the defect that could take one in that range. This cell can't show a shallow level.", "With the passivant: The defect may have further levels in its own layer's wider gap, since a charge whose orbital lies in the bands of Si can't be kept on it here.", "Bare: In a separate study of the same states, a cell of twice the area moved HSE06's level +1/0 by +0.34 eV (31% of the gap). So the levels aren't converged to better than that.", "Bare: In HSE06's charge +2 the atoms that have moved or rebonded reach nearly or right across the cell, so that form may need its own periodic images."], "conventions": "Edges, levels and orbitals count from each functional's own valence edge of Si, where that layer comes nearest to the bare defect. A built-in field makes that edge vary with depth, which moves any energy that changes the charge. A binding energy is what it takes to remove the passivant, and a reaction energy is negative where passivation gives energy off. An energy at an edge or at mid-gap has the Fermi level there in Si, and each defect in its lowest held charge. Atoms keep their numbers in the clean stack, added ones follow those, and z runs across the layers. Each near atom is at its periodic image nearest the defect, so a bond may cross the cell's edge. An IAO charge is an atom's charge in our DFT code's intrinsic atomic orbitals.", "band_edges_eV": {"HSE06": {"Si": {"valence": 0.0, "conduction": 1.13}, "amorphous SiO₂": {"valence": -3.77, "conduction": 3.7}}, "HISS": {"Si": {"valence": 0.0, "conduction": 1.41}, "amorphous SiO₂": {"valence": -4.27, "conduction": 4.27}}, "TASK": {"Si": {"valence": 0.0, "conduction": 1.0}, "amorphous SiO₂": {"valence": -3.57, "conduction": 4.92}}, "r²SCAN": {"Si": {"valence": 0.0, "conduction": 0.76}, "amorphous SiO₂": {"valence": -3.19, "conduction": 3.18}}, "G₀W₀ from HSE06, in the bulk crystal, on HSE06's scale, with no like correction to the defect's levels": {"known_error": "G₀W₀'s edges aren't shown to be better than the hybrids'. It has no vertex terms or vibrations, its gap of Si is 1.41 eV, or 26% over the 1.12 measured at room temperature, and a start from r²SCAN made seven crystals' gaps 6 to 15% narrower.", "Si": {"valence": -0.55, "conduction": 0.86}}}, "binding_energy_eV": {"against a free H atom and a free OH radical": {"with both in charge 0": {"HSE06": 7.49, "HISS": 7.9, "r²SCAN": 7.63}, "at the valence edge": {"HSE06": 7.49, "HISS": 7.9, "r²SCAN": 7.63}, "at mid-gap": {"HSE06": 7.49, "HISS": 7.9, "r²SCAN": 7.63}, "at the conduction edge": {"HSE06": 7.49, "HISS": 7.9, "r²SCAN": 7.63}}}, "reaction_energy_at_mid-gap_eV": {"exchanging atoms with H₂ molecules and O₂ molecules": {"HSE06": -4.84, "HISS": -5.41, "r²SCAN": -4.84}, "from H₂O": {"HSE06": -2.22, "HISS": -2.65, "r²SCAN": -2.36}}, "effect on the gap of Si": {"bare, it is neutral across the gap; with the passivant, it is neutral across the gap": ["HSE06", "HISS", "r²SCAN"]}, "lowest_held_charges_as_the_Fermi_level_rises_through_that_gap": {"bare": {"HSE06": ["0"], "HISS": ["0"], "TASK": ["0"], "r²SCAN": ["0"]}, "passivated": {"HSE06": ["0"], "HISS": ["0"], "r²SCAN": ["0"]}}, "charge_transition_levels_eV": {"bare": {"+2/+1, which are never the lowest together in HSE06": {"HSE06": 0.71, "HISS": 0.88, "TASK": 0.64, "r²SCAN": 0.38}, "+2/0": {"HSE06": -0.51, "HISS": -0.24, "TASK": -1.06, "r²SCAN": -0.81}}, "passivated": "No deep level was found."}, "agreement_of_the_functionals": {"spread_of_the_binding_energy_at_mid-gap": "0.41 eV, or 5% of HSE06's binding energy", "all_give_the_reaction_with_the_elements_one_sign": true, "all_give_one_effect_on_the_gap": true}, "bare_at_mid-gap_in_HSE06": [{"charge": "0", "net_spin_moment_mu_B": 0, "atoms": [{"atom": "Si118", "bonds_angstrom": {"O176": 1.613, "O194": 1.646, "O159": 1.652, "Si137": 2.53}, "bond_angles_degrees": [105.8, 106.2, 107.1, 107.7, 107.7, 121.6], "iao_charge": 1.4, "iao_charge_in_the_clean_stack": 1.86}, {"atom": "Si137", "bonds_angstrom": {"O198": 1.631, "O193": 1.637, "O201": 1.648, "Si118": 2.53}, "bond_angles_degrees": [101.7, 102.1, 109.6, 109.7, 112.6, 121.0], "iao_charge": 1.4, "iao_charge_in_the_clean_stack": 1.85}], "distances_across_the_defect_angstrom": {"Si118–Si137": 2.53}, "new_bonds_angstrom": {"Si118–Si137": 2.53}, "largest_move_of_a_host_atom_angstrom": {"within 5 Å": 0.42, "beyond": 0.41}, "localised_orbitals": [{"eV": -3.12, "spin": "both", "filling": 1.0, "share_on_the_near_atoms": 0.41, "largest_shares": {"Si118": 0.11, "Si137": 0.1, "O193": 0.05, "O176": 0.03}}], "included_correction_for_periodic_images_eV": 0.0}], "passivated_in_HSE06": [{"charge": "0", "net_spin_moment_mu_B": 0, "atoms": [{"atom": "H209", "bonds_angstrom": {"Si118": 1.46}, "iao_charge": -0.19}, {"atom": "O210", "bonds_angstrom": {"H211": 0.959, "Si137": 1.609}, "bond_angles_degrees": [119.9], "iao_charge": -0.85}, {"atom": "H211", "bonds_angstrom": {"O210": 0.959}, "iao_charge": 0.41}, {"atom": "Si118", "bonds_angstrom": {"H209": 1.46, "O159": 1.607, "O176": 1.617, "O194": 1.639}, "bond_angles_degrees": [107.7, 108.6, 109.0, 109.3, 109.6, 112.5], "iao_charge": 1.58, "iao_charge_in_the_clean_stack": 1.86}, {"atom": "Si137", "bonds_angstrom": {"O210": 1.609, "O198": 1.613, "O201": 1.618, "O193": 1.622}, "bond_angles_degrees": [104.3, 106.7, 108.9, 109.8, 111.4, 115.8], "iao_charge": 1.84, "iao_charge_in_the_clean_stack": 1.85}], "distances_across_the_defect_angstrom": {"Si118–Si137": 4.79}, "new_bonds_angstrom": {"Si118–H209": 1.46, "Si137–O210": 1.61, "O210–H211": 0.96}, "largest_move_of_a_host_atom_angstrom": {"within 5 Å": 1.42, "beyond": 0.22}, "included_correction_for_periodic_images_eV": 0.0, "near_atoms_angstrom": {"O210": [-0.7, -0.42, -0.99], "H211": [-0.22, 0.34, -1.32], "O176": [1.56, 0.51, 0.42], "Si118": [0.84, 0.23, 1.84], "O159": [-0.44, 1.18, 1.98], "O194": [0.45, -1.36, 1.94], "Si137": [-1.58, -1.32, -1.99], "Si121": [3.1, 0.73, -0.02], "O179": [0.78, 2.22, -2.32], "H209": [1.77, 0.57, 2.91], "O193": [-1.61, -2.82, -1.37], "O198": [-3.09, -0.77, -2.11], "O201": [-0.99, -1.2, -3.5], "Si116": [0.43, -2.26, 3.29], "Si134": [2.35, 1.95, -2.65], "O195": [3.91, 1.38, 1.2], "O204": [2.4, 0.63, -3.58], "O146": [1.48, -1.53, 4.29], "O199": [3.48, 2.54, 3.58], "Si112": [4.59, 2.1, 2.48], "O185": [1.43, 2.31, 5.24], "Si139": [2.94, -1.98, 4.8], "Si129": [2.52, 3.34, 4.62]}}], "hydrogen's_vibrations_in_r²SCAN": {"charge": "0", "stretches_with_only_that_bond's_atoms_moving_per_cm": [{"bond": "Si118–H209", "length_angstrom": 1.461, "with_H": {"harmonic": 2343, "anharmonic_fundamental": 2281}, "with_D": {"harmonic": 1686, "anharmonic_fundamental": 1654}}, {"bond": "O210–H211", "length_angstrom": 0.962, "with_H": {"harmonic": 3801, "anharmonic_fundamental": 3622}, "with_D": {"harmonic": 2767, "anharmonic_fundamental": 2672}}]}, "higher_forms_with_the_passivant": {"charge 0": {"r²SCAN": [{"eV_higher": 0.12, "net_spin_moment_mu_B": 0, "new_bonds_angstrom": {"Si118–O210": 1.61, "Si137–H209": 1.46, "O210–H211": 0.97}}]}}, "run_times": ["r²SCAN relaxation in our DFT code, 13 runs (207 to 208 atoms): 37 to 231 s each on 16 vCPUs (AMD EPYC, Intel Xeon).", "search of the defect's forms with the learned potential PET-MAD, 4 runs (207 to 210 atoms): 177 to 352 s each on 16 vCPUs (AMD EPYC).", "r²SCAN single point with a search for lower states in our DFT code, 4 runs (207 to 208 atoms): 62 to 118 s each on 16 vCPUs (AMD EPYC).", "r²SCAN rough single points on the proposed forms in our DFT code, 5 runs (207 to 210 atoms): 26 to 89 s each on 16 vCPUs (AMD EPYC, AMD EPYC 9755, Intel Xeon 6975P-C).", "relaxations with a learned potential, and not DFT, 8 runs (207 to 210 atoms): 4 to 12 s each on one shared H100.", "r²SCAN single point with a search for lower states in our DFT code, 2 runs (207 to 210 atoms): 10 s each on one H100.", "HSE06 relaxation in our DFT code, 3 runs (207 to 208 atoms): 15 to 26 s each on one H200.", "HSE06 single point with a search for lower states in our DFT code, 2 runs (207 to 208 atoms): 27 to 31 s each on one H200.", "HSE06 relaxation in our DFT code, 2 runs (207 to 210 atoms): 13 to 15 s each on one H100.", "HSE06 single point with a search for lower states in our DFT code, 3 runs (207 to 210 atoms): 26 to 37 s each on one H100.", "r²SCAN relaxation in our DFT code, 7 runs (208 to 210 atoms): 10 to 13 s each on one H100.", "HISS single point with a search for lower states in our DFT code, 2 runs (207 to 210 atoms): 42 to 43 s each on one H100.", "HISS single point with a search for lower states in our DFT code, 3 runs (207 to 208 atoms): 49 to 53 s each on one H200.", "TASK single point with a search for lower states in our DFT code (207 atoms): 10 s on one H100.", "TASK single point with a search for lower states in our DFT code, 3 runs (207 to 208 atoms): 72 to 164 s each on 16 vCPUs (AMD EPYC).", "r²SCAN displacements of hydrogen in our DFT code (210 atoms): 523 s on 16 vCPUs (AMD EPYC 9755)."]}